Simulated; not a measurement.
{"formula": "AgFeO2", "space_group": "R-3m", "property": "lattice thermal conductivity", "of": {"temperature_K": 300}, "method": {"name": "the phonons' Boltzmann equation with three-phonon, four-phonon and isotope scattering but none by spins, and wave-like tunnelling between branches, on forces from r²SCAN+U", "program": "The DFT code, phono3py 4.13 and FourPhonon 1.3, with our own scripts for the force constants", "known_error": "In our test of r²SCAN near 300 K on 44 crystals that are bonded in three dimensions, it lay typically 13% above single crystals' measured values and 50% above polycrystals', and one in ten was off by a factor of 2. None of those was a metal or a magnet, or held hydrogen."}, "notes": ["The crystal is taken as perfectly ordered, and any mixing of its elements on one kind of site, as in a solid solution, would usually lower the conductivity, and greatly if their masses differ widely.", "The conductivity is a mean over directions, for the perfect lattice as it is at 0 K, whether or not that survives to this temperature.", "The force constants were fitted to the forces in 40 randomly displaced supercells, with Born charges found by perturbation theory with PBEsol+U, on the crystal as relaxed in that, with a U of 3.5 eV on Fe.", "The strongest bonds set the cubic forces' share, which says little of a loosely held atom.", "The carriers' medians are weighted by the heat that each mode carries, and that of the free path needn't be the product of the other two. These medians follow whichever modes still carry the heat, so more scattering can raise them.", "Branches are counted from the lowest at each wavevector.", "The phonons' mesh has 3,969 wavevectors, and a listed mode's share of the heat is that of all its equivalent wavevectors together. The modes nearest Γ also stand for the longer waves that the mesh misses, so their shares, and those of the lowest frequencies, depend on the mesh. The four-phonon rates are sampled at random, so the lifetime and share of a mode that is scattered mostly that way can be far off.", "Tunnelling between branches is in the conductivity, and is left out of the shares of the heat and of the medians.", "The grains' walls are taken to scatter every phonon. The values by axis within one grain have the bulk crystal's tunnelling.", "The heat capacity and the diffusivity too are the vibrations' alone.", "Wavevectors q are in the reciprocal axes of the conventional cell.", "The remaining notes are on the crystal's structure and ground state.", "In our tests on oxides, the gap in r²SCAN with a U missed measured ones by 0.5 eV on average, and was about as often too wide as too narrow.", "r²SCAN+U can choose the wrong magnetic order, or give one to a crystal that really has none."], "caution": "Some of these results are doubtful; see the notes after them.", "structure": {"cell": {"a": 3.043, "c": 18.672}, "sites": [["Ag", "3a", 0, 0, 0], ["Fe", "3b", 0, 0, 0.5], ["O", "6c", 0, 0, 0.1118]], "relaxed_in": "r²SCAN+U (U = 2.5 eV on Fe)", "starting_structure": "a measured one from the Crystallography Open Database"}, "values": {"conductivity_W_per_m_K": 21, "conductivity_by_axis_W_per_m_K": {"a": 17, "b": 17, "c": 27}, "isotopically_pure_conductivity_W_per_m_K": 21, "conductivity_in_100_nm_grains_W_per_m_K": 13, "conductivity_by_axis_within_one_100_nm_grain_W_per_m_K": {"a": 12, "b": 12, "c": 15}, "frequency_below_which_heat_is_carried_in_100_nm_grains_cm-1": {"50%": 120, "90%": 270}, "percent_of_heat_by_the_lowest_three_branches_in_100_nm_grains": 48, "lattice_thermal_diffusivity_mm2_per_s": 7.6, "isochoric_heat_capacity_MJ_per_m3_K": 2.7, "heat_carriers": {"median_free_path_nm": 51, "median_speed_km_per_s": 3.9, "median_lifetime_ps": 13, "percent_of_heat_capacity_that_carries_half_the_heat": 2.5}, "frequency_below_which_heat_is_carried_cm-1": {"50%": 94, "90%": 229}, "percent_of_heat_by_frequency_cm-1": {"0 to 50": 29, "50 to 100": 26, "100 to 150": 24, "150 to 200": 8, "200 to 250": 5, "250 to 300": 3, "over 300": 5}, "percent_of_heat_by_branch": {"1": 14, "2": 17, "3": 28, "4": 15, "5": 17, "6": 6, "7 to 12": 3}, "modes_that_carry_the_most_heat": [{"branch": 3, "at": "q = (0, 0, 1/3)", "equivalent_wavevectors": 2, "frequency_cm-1": 47, "speed_km_per_s": 7.8, "lifetime_ps": 100, "percent_of_heat": 2.6}, {"branch": 3, "at": "q = (0, 1/21, 1/3)", "equivalent_wavevectors": 6, "frequency_cm-1": 49, "speed_km_per_s": 6.9, "lifetime_ps": 50, "percent_of_heat": 2.3}, {"branch": 3, "at": "q = (1/21, 0, 1/3)", "equivalent_wavevectors": 6, "frequency_cm-1": 50, "speed_km_per_s": 6.8, "lifetime_ps": 46, "percent_of_heat": 2.1}, {"branch": 1, "at": "q = (1/21, 0, 0)", "equivalent_wavevectors": 6, "frequency_cm-1": 9, "speed_km_per_s": 1.5, "lifetime_ps": 590, "percent_of_heat": 1.5}, {"branch": 2, "at": "q = (1/21, 1/21, 1/3)", "equivalent_wavevectors": 12, "frequency_cm-1": 41, "speed_km_per_s": 3.9, "lifetime_ps": 61, "percent_of_heat": 1.4}, {"branch": 2, "at": "q = (2/21, 1/21, 1/3)", "equivalent_wavevectors": 12, "frequency_cm-1": 47, "speed_km_per_s": 4.7, "lifetime_ps": 35, "percent_of_heat": 1.1}, {"branch": 2, "at": "q = (1/21, 0, 2/3)", "equivalent_wavevectors": 6, "frequency_cm-1": 37, "speed_km_per_s": 4.0, "lifetime_ps": 88, "percent_of_heat": 1.1}, {"branch": 2, "at": "q = (1/21, 2/21, 1/3)", "equivalent_wavevectors": 12, "frequency_cm-1": 46, "speed_km_per_s": 4.5, "lifetime_ps": 37, "percent_of_heat": 1.0}], "heat_capacity_weighted_anharmonic_linewidth_percent_of_frequency": 1.7, "cubic_forces_at_classical_thermal_displacements_percent_of_harmonic": 19, "four_phonon_percent_of_heat_carrying_phonons_scattering": 17, "tunnelling_percent_of_conductivity": 1}, "ground_state": {"method": "r²SCAN+U", "program": "dft", "energy_above_hull_meV_per_atom": 0, "magnetic_order": "antiferromagnetic"}, "notes_on_the_results": {"notes": ["The forces are those of the antiferromagnetic state that was calculated, at 0 K. Its spins then have less symmetry than the crystal, so the fit averages the force constants over their domains, and misses the harmonic forces by 3.1%. Heat that the spins carry is left out, and so is their scattering of phonons. That scattering would lower the lattice's part, above all where the spins are disordered. In our test at 300 K, MnF₂, MnO and MnTe, and NiO and Fe₂O₃ with a U, came out at 0.7 to 1.4 times their measured conductivities, but Cr₂O₃ at 3.4 times.", "The conductivity would be 36% higher without four-phonon scattering, and 1% lower in the relaxation-time approximation. The rise without four-phonon scattering is more than those collisions' share suggests, partly since it rests on modes with little other scattering, which are sampled coarsely.", "Our own correction for the longest sound waves, which phono3py's mesh samples poorly, gives 6% of the conductivity.", "By the fitted force constants, the lowest optical mode at Γ is 83 cm⁻¹, moving the atoms mostly perpendicular to c, with 45% of its kinetic energy on Ag, 41% on Fe and 15% on O; and the lowest mode of the waves that double the cell, at q = (0, 0, 3/2), is 32 cm⁻¹, moving the atoms mostly perpendicular to c, with 66% of its kinetic energy on Fe and 34% on O. Under 40 cm⁻¹ the fit can be off by tens of cm⁻¹, and can hide a weak instability.", "A separate calculation of its harmonic spectrum, by frozen waves, found no imaginary mode at its own wavevectors.", "The remaining notes are on the crystal's structure and ground state.", "In its magnetic order, a distortion strains the crystal by up to 0.2%, which is averaged out in the structure that is given."]}, "run_times": {"this_property": ["Drawing of randomly displaced supercells: 2 s on 4 vCPUs (Intel Xeon).", "r²SCAN+U single point, 44 runs (spin-polarised): from 18 s (48 atoms, 2×2×2 k-mesh) to 2.6 min (80 atoms, 3×3×3 k-mesh) on 16 vCPUs (AMD EPYC), summing to 36 min.", "PBEsol+U single point (16 atoms, 48 k-points, spin-polarised): 17 s on 4 vCPUs (AMD EPYC).", "PBEsol+U single point (16 atoms, 216 k-points, spin-polarised): 14 s on 16 vCPUs (AMD EPYC).", "PBEsol+U relaxation (16 atoms, 48 k-points, spin-polarised, 5 steps): 12 s on 16 vCPUs (AMD EPYC).", "PBEsol+U single point with band energies, 2 runs (16 atoms, 216 k-points, spin-polarised): 17 s (bands at 116 k-points) and 19 s (bands at 57 k-points) on 16 vCPUs (AMD EPYC).", "PBEsol+U DFPT permittivity and Born charges with their ground state (16 atoms, 120 k-points, 672-point k-mesh for the field's response in a reduced basis, spin-polarised): 12 min on 32 vCPUs (Intel Xeon).", "phono3py and FourPhonon, phonon Boltzmann transport with three-phonon scattering and randomly sampled four-phonon processes, after a fit of force constants to given forces (4 atoms, 3,969 three-phonon q-points): 4.8 min on 16 vCPUs (Intel Xeon).", "Together these used 17 vCPU-hours."]}}